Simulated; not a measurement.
{"formula": "Sc3Ni3Zn8", "space_group": "Immm", "property": "electric field gradients and quadrupole couplings", "method": {"name": "r²SCAN", "program": "our DFT code", "known_error": "In our tests on 74 crystals, 83 quadrupole couplings of various elements lay typically 10% from the measured ones, and within 25% four times in five, though small ones can be far off."}, "notes": ["The gradients are for atoms at rest. Vzz is the tensor's principal value of largest size. A coupling is the size of eQVzz/h, for the isotope's tabulated quadrupole moment Q (Stone, IAEA, INDC(NDS)-0833, 2021). A site's number counts its element's sites in the structure's order."], "caution": "Some of these results are doubtful; see the notes after them.", "values": {"sites": {"Sc1": {"Vzz_1e21_V_per_m2": 2.12, "asymmetry": 0.66, "Vzz_axis": "along a", "isotope": "45Sc", "quadrupole_coupling_size_MHz": 11.3, "highest_NQR_line_MHz": 2.3}, "Sc2": {"Vzz_1e21_V_per_m2": 1.68, "asymmetry": 0.81, "Vzz_axis": "along b", "isotope": "45Sc", "quadrupole_coupling_size_MHz": 8.92, "highest_NQR_line_MHz": 1.78}, "Ni1": {"Vzz_1e21_V_per_m2": 2.19, "asymmetry": 0.68, "isotope": "61Ni", "quadrupole_coupling_size_MHz": 8.6, "highest_NQR_line_MHz": 4.61}, "Ni2": {"Vzz_1e21_V_per_m2": 1.57, "asymmetry": 0.4, "isotope": "61Ni", "quadrupole_coupling_size_MHz": 6.16, "highest_NQR_line_MHz": 3.16}, "Zn1": {"Vzz_1e21_V_per_m2": 4.41, "asymmetry": 0.74, "isotope": "67Zn", "quadrupole_coupling_size_MHz": 13.0, "highest_NQR_line_MHz": 3.59}, "Zn2": {"Vzz_1e21_V_per_m2": -3.49, "asymmetry": 0.91, "isotope": "67Zn", "quadrupole_coupling_size_MHz": 10.3, "highest_NQR_line_MHz": 2.76}}}, "structure": {"cell": {"a": 4.099, "b": 8.789, "c": 11.737}, "sites": [["Sc", "2a", 0, 0, 0], ["Sc", "4i", 0, 0, 0.3195], ["Ni", "2d", 0.5, 0, 0.5], ["Ni", "4h", 0, 0.1876, 0.5], ["Zn", "8l", 0, 0.2816, 0.1201], ["Zn", "8l", 0, 0.361, 0.3344]], "relaxed_in": "r²SCAN", "starting_structure": "a calculated one from the Alexandria database"}, "ground_state": {"method": "r²SCAN", "program": "our DFT code", "energy_above_hull_meV_per_atom": 52, "magnetic_order": "none"}, "notes_on_the_results": {"notes": ["The gradient at Ni1 and Ni2 is less sure than the known error says. In our repeats of gradients over 0.3 × 10²¹ V/m² that passed our other checks, our DFT code's and VASP's sizes differed by over a quarter at 17 of 48 sites of Ni and 12 of 44 of Ir, against 4% of all others.", "At Ni1, Ni2, Zn1 and Zn2, a coarser mesh of k-points may change the gradient by up to a quarter, or by 0.04 × 10²¹ V/m² where it is small.", "Where the asymmetry is near 1, Vzz's sign and axis say little."]}, "run_times": {"this_property": ["Our DFT code, r²SCAN single point with electric field gradients, 2 runs (14 atoms): 17 s (432 k-points) and 45 s (1,080 k-points) on 16 vCPUs."]}}